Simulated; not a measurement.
{"material": "amorphous Ta₀.₆Al₀.₄O₂.₁ on Si", "family": "amorphous insulators on silicon, germanium and other cubic channels", "design": {"channel": "Si", "host": "Ta", "guest": "Al", "share": 0.4, "nitrogen": 0}, "what": "one periodic stack of amorphous Ta₀.₆Al₀.₄O₂.₁ and Si(001), with two interfaces", "formula": "Al15Ta23O96Si88", "method": "A stack is periodic, with two abrupt interfaces on Si(001), and has no native oxide, interlayer, hydrogen or fixed charge. The insulator has just enough extra anions to take the electrons of the faces' cut bonds. The insulator was melted and quenched between the faces by the learned potential PET-MAD, with every mass set to 25 u, under restraints that keep the channel whole, its back bonds free of anions, the anions apart and the film unpolarised. Then r²SCAN relaxed it for up to about eight steps at one k-point, with the channel's inner planes held, and lined up the two sides by the potentials at their atoms. The insulator's edges are medians over 6 cells of the glass alone, which PET-MAD quenched and r²SCAN relaxed. They are from PBE0 with 1/ε∞ of exact exchange, in one snapshot of PET-MAD's zero-point and 300 K vibrations. The channel's edges are HSE06's at r²SCAN's lattice, with the valence edge raised as spin–orbit coupling raises r²SCAN's. The code is our DFT code, but for the channel's lattice and spin–orbit shift and the glass's ε∞, which are VASP's.", "check_against_measurements": {"summary": "This method failed its check, against internal photoemission from one group on 12 channels and photoemission from seven groups on silicon. Between channels, a change in the insulator's conduction edge over the channel's valence edge was 0.68 eV off (root mean square), where 0.5 was allowed and predicting no change gives 0.70. A change of insulator was 0.69 eV off for electrons, against 0.64, and 0.87 for holes, against 0.92. Without silica, both were about twice as far off as predicting no change. Against internal photoemission, the conduction edges of insulators other than silica lay 0.5 eV too low on silicon, on average, and 0.5 eV too high on germanium. Barriers for holes were 0.7 eV too high on average, and Al₂O₃'s and HfO₂'s on silicon 0.9 to 2.3 eV too high. Nine of the alloy channels weren't compared, SiGe among them. The channel's gap, which the barrier for electrons subtracts, is unchecked, as are the density, the permittivity and the bonds.", "properties": {}}, "caveats": ["The potential feels no long-range field, and it sets where the ions near the interface end up, and so the interface's dipole. Melting eight pairs again in r²SCAN moved their mean barriers by up to 0.7 eV, and the standard errors leave that out.", "A stack has a gap if r²SCAN gives it over 0.3 eV at its one k-point. The others are averaged in, and the mean is unsound if they are the majority.", "By our own rule, a cell is partly crystallised if its cations' strongest Bragg peak is over half a perfect crystal's. Glassy ones have 0.15 to 0.4 of it, and some lie between.", "The hybrid's gaps of these glasses can miss those of real films by about 2 eV either way. Silica's is 9.9 eV against a measured 8.9 (Afanas'ev and Stesmans, 2000)."], "against_photoemission": "This very pair wasn't compared. In the check's Ta₂O₅ on Si, the barrier for holes is 0.53 eV above one group's measured value. This design may miss by another amount.", "this_stack": {"electron_barrier_ev": 0.723, "hole_barrier_ev": 4.526, "r2scan_gap_at_one_k_point_ev": 0.482}, "mean_of_all_stacks": {"electron_barrier_ev": 0.922, "hole_barrier_ev": 4.327, "percent_with_a_gap": 100.0}, "partly_crystallised": false, "strongest_bragg_peak_of_the_cations": 0.241, "mean_atom_of_the_channel_faces": {"bonds_to_insulator_anions": 2.0, "bonds_to_insulator_cations": 0.0, "bonds_along_the_face": 0.0, "share_with_under_four_bonds": 0.0}, "largest_force_left_ev_angstrom": 0.069, "quench_ps": 13.8, "structure_from_learned_potential": {"lattice_angstrom": [[10.88, 0.0, 0.0], [0.0, 10.88, 0.0], [0.0, 0.0, 32.731]], "sites_fractional": [["Si", 0.9669, 0.9705, 0.4114], ["Si", 0.263, 0.2717, 0.4177], ["Si", 0.955, 0.451, 0.42], ["Si", 0.2455, 0.7453, 0.4137], ["Si", 0.5416, 0.0485, 0.4211], ["Si", 0.7478, 0.248, 0.4059], ["Si", 0.4788, 0.4685, 0.4151], ["Si", 0.7652, 0.7618, 0.4202], ["Si", 0.1164, 0.3726, 0.3766], ["Si", 0.3782, 0.1275, 0.3777], ["Si", 0.1212, 0.8705, 0.373], ["Si", 0.3765, 0.621, 0.3748], ["Si", 0.6162, 0.3732, 0.3694], ["Si", 0.8729, 0.1168, 0.3691], ["Si", 0.6243, 0.8792, 0.3794], ["Si", 0.8689, 0.6154, 0.3784], ["Si", 0.0015, 0.2478, 0.3319], ["Si", 0.251, 0.0011, 0.3345], ["Si", 0.995, 0.7415, 0.3336], ["Si", 0.2452, 0.4991, 0.3338], ["Si", 0.4937, 0.2448, 0.3309], ["Si", 0.743, 0.9926, 0.3315], ["Si", 0.5012, 0.7522, 0.335], ["Si", 0.7475, 0.501, 0.3324], ["Si", 0.125, 0.125, 0.2908], ["Si", 0.375, 0.375, 0.2908], ["Si", 0.125, 0.625, 0.2908], ["Si", 0.375, 0.875, 0.2908], ["Si", 0.625, 0.125, 0.2908], ["Si", 0.875, 0.375, 0.2908], ["Si", 0.625, 0.625, 0.2908], ["Si", 0.875, 0.875, 0.2908], ["Si", 0.0, 0.0, 0.2493], ["Si", 0.25, 0.25, 0.2493], ["Si", 0.0, 0.5, 0.2493], ["Si", 0.25, 0.75, 0.2493], ["Si", 0.5, 0.0, 0.2493], ["Si", 0.75, 0.25, 0.2493], ["Si", 0.5, 0.5, 0.2493], ["Si", 0.75, 0.75, 0.2493], ["Si", 0.125, 0.375, 0.2077], ["Si", 0.375, 0.125, 0.2077], ["Si", 0.125, 0.875, 0.2077], ["Si", 0.375, 0.625, 0.2077], ["Si", 0.625, 0.375, 0.2077], ["Si", 0.875, 0.125, 0.2077], ["Si", 0.625, 0.875, 0.2077], ["Si", 0.875, 0.625, 0.2077], ["Si", 0.0, 0.25, 0.1662], ["Si", 0.25, 0.0, 0.1662], ["Si", 0.0, 0.75, 0.1662], ["Si", 0.25, 0.5, 0.1662], ["Si", 0.5, 0.25, 0.1662], ["Si", 0.75, 0.0, 0.1662], ["Si", 0.5, 0.75, 0.1662], ["Si", 0.75, 0.5, 0.1662], ["Si", 0.125, 0.125, 0.1246], ["Si", 0.375, 0.375, 0.1246], ["Si", 0.125, 0.625, 0.1246], ["Si", 0.375, 0.875, 0.1246], ["Si", 0.625, 0.125, 0.1246], ["Si", 0.875, 0.375, 0.1246], ["Si", 0.625, 0.625, 0.1246], ["Si", 0.875, 0.875, 0.1246], ["Si", 0.0033, 0.9954, 0.0847], ["Si", 0.2475, 0.2556, 0.0853], ["Si", 0.9984, 0.5015, 0.0815], ["Si", 0.252, 0.7476, 0.0811], ["Si", 0.5013, 0.0001, 0.0826], ["Si", 0.749, 0.2515, 0.0814], ["Si", 0.5005, 0.5012, 0.0816], ["Si", 0.7492, 0.7499, 0.084], ["Si", 0.1232, 0.3713, 0.0413], ["Si", 0.3806, 0.1402, 0.0457], ["Si", 0.124, 0.8734, 0.0407], ["Si", 0.3789, 0.6264, 0.0374], ["Si", 0.6266, 0.38, 0.0383], ["Si", 0.8798, 0.1189, 0.0442], ["Si", 0.6244, 0.8696, 0.0415], ["Si", 0.8722, 0.6305, 0.0409], ["Si", 0.0212, 0.2186, 0.0015], ["Si", 0.2359, 0.032, 0.0095], ["Si", 0.9767, 0.7711, 0.9977], ["Si", 0.2703, 0.472, 0.0008], ["Si", 0.481, 0.273, 0.9973], ["Si", 0.774, 0.975, 0.0043], ["Si", 0.5244, 0.7362, 0.9942], ["Si", 0.7313, 0.5292, 0.9976], ["O", 0.9256, 0.5508, 0.7835], ["O", 0.8703, 0.392, 0.5819], ["O", 0.0231, 0.016, 0.5384], ["O", 0.735, 0.6179, 0.5989], ["O", 0.8131, 0.4138, 0.8397], ["O", 0.3973, 0.8403, 0.5265], ["Ta", 0.3912, 0.6846, 0.5457], ["O", 0.8041, 0.4767, 0.9591], ["O", 0.3371, 0.4311, 0.8588], ["O", 0.3379, 0.9807, 0.9772], ["Al", 0.6076, 0.4774, 0.6873], ["O", 0.4024, 0.8625, 0.7465], ["O", 0.2178, 0.1618, 0.7394], ["O", 0.0865, 0.7758, 0.5051], ["Ta", 0.3406, 0.8343, 0.8035], ["O", 0.284, 0.5842, 0.5088], ["Ta", 0.2266, 0.7667, 0.7132], ["O", 0.458, 0.1365, 0.7394], ["Ta", 0.1843, 0.0502, 0.8589], ["O", 0.7204, 0.7025, 0.4625], ["O", 0.6978, 0.0474, 0.969], ["O", 0.1101, 0.4399, 0.8111], ["Al", 0.5999, 0.01, 0.6412], ["O", 0.0107, 0.0457, 0.4525], ["O", 0.0997, 0.6146, 0.8732], ["Al", 0.1144, 0.6598, 0.6125], ["O", 0.121, 0.7371, 0.6632], ["Ta", 0.1689, 0.6525, 0.9231], ["O", 0.586, 0.967, 0.6926], ["O", 0.2213, 0.5311, 0.6243], ["O", 0.5391, 0.6231, 0.5255], ["O", 0.7016, 0.4873, 0.7343], ["Al", 0.839, 0.5102, 0.6175], ["O", 0.2223, 0.962, 0.5896], ["O", 0.791, 0.8876, 0.8381], ["O", 0.5937, 0.1858, 0.8576], ["O", 0.5595, 0.5056, 0.4533], ["O", 0.8858, 0.1127, 0.8166], ["O", 0.9948, 0.2623, 0.5136], ["O", 0.7855, 0.0499, 0.8966], ["O", 0.0345, 0.5388, 0.54], ["Ta", 0.8014, 0.2482, 0.658], ["Ta", 0.9698, 0.5057, 0.8475], ["O", 0.2681, 0.34, 0.6924], ["O", 0.6125, 0.6402, 0.6759], ["Ta", 0.651, 0.1258, 0.92], ["O", 0.368, 0.3743, 0.4295], ["O", 0.3503, 0.6274, 0.9036], ["Al", 0.6509, 0.5792, 0.4887], ["O", 0.4515, 0.0634, 0.6281], ["Al", 0.3708, 0.2734, 0.7321], ["O", 0.0347, 0.9763, 0.8694], ["O", 0.4927, 0.9638, 0.8072], ["O", 0.7116, 0.6913, 0.785], ["O", 0.9909, 0.1227, 0.74], ["Ta", 0.4556, 0.5714, 0.8651], ["Ta", 0.6606, 0.3516, 0.8538], ["O", 0.3738, 0.3732, 0.9853], ["O", 0.6527, 0.1516, 0.4301], ["O", 0.5611, 0.443, 0.8133], ["O", 0.9771, 0.572, 0.6359], ["O", 0.7047, 0.0166, 0.7627], ["Ta", 0.5321, 0.9888, 0.7452], ["Ta", 0.8136, 0.1449, 0.7672], ["Al", 0.8815, 0.0066, 0.8577], ["Al", 0.803, 0.6056, 0.7506], ["Al", 0.3597, 0.9334, 0.4838], ["O", 0.0092, 0.7871, 0.5908], ["O", 0.7453, 0.4167, 0.6541], ["Al", 0.063, 0.4993, 0.7609], ["O", 0.2343, 0.0196, 0.5029], ["O", 0.1935, 0.2245, 0.4593], ["O", 0.3136, 0.8285, 0.447], ["O", 0.2011, 0.9803, 0.8011], ["O", 0.1095, 0.6076, 0.7236], ["Al", 0.4779, 0.0724, 0.8478], ["O", 0.2028, 0.5213, 0.9591], ["O", 0.9752, 0.4146, 0.8945], ["O", 0.4781, 0.8049, 0.9522], ["O", 0.3215, 0.3483, 0.7764], ["O", 0.1316, 0.122, 0.9893], ["Al", 0.8702, 0.3592, 0.9315], ["Ta", 0.3666, 0.9201, 0.9248], ["Ta", 0.3272, 0.4899, 0.6652], ["O", 0.7406, 0.2838, 0.9076], ["O", 0.3233, 0.9055, 0.8598], ["O", 0.865, 0.6439, 0.8605], ["Ta", 0.2564, 0.32, 0.8269], ["O", 0.9712, 0.2299, 0.6584], ["O", 0.2278, 0.8139, 0.9269], ["O", 0.1243, 0.2095, 0.8449], ["O", 0.4068, 0.6849, 0.8213], ["O", 0.849, 0.3422, 0.4293], ["O", 0.1529, 0.6437, 0.4362], ["Ta", 0.1017, 0.2337, 0.7013], ["O", 0.1316, 0.9081, 0.7233], ["O", 0.8719, 0.8669, 0.4289], ["O", 0.6414, 0.8711, 0.6189], ["O", 0.4834, 0.0136, 0.4645], ["O", 0.5742, 0.4563, 0.8892], ["O", 0.3176, 0.872, 0.6713], ["O", 0.593, 0.6937, 0.8692], ["O", 0.6269, 0.6304, 0.9826], ["Ta", 0.1064, 0.8707, 0.5561], ["O", 0.4851, 0.454, 0.6489], ["Ta", 0.0931, 0.1195, 0.4946], ["O", 0.044, 0.3718, 0.7279], ["Al", 0.1295, 0.0325, 0.7559], ["O", 0.2204, 0.7182, 0.5729], ["O", 0.952, 0.2582, 0.9608], ["Ta", 0.2941, 0.0063, 0.6385], ["O", 0.3433, 0.6269, 0.6981], ["O", 0.2235, 0.7453, 0.7736], ["O", 0.348, 0.1658, 0.8381], ["O", 0.032, 0.7049, 0.9566], ["O", 0.5117, 0.0138, 0.8989], ["Al", 0.9985, 0.6467, 0.6845], ["Ta", 0.9174, 0.4155, 0.5272], ["O", 0.0029, 0.4864, 0.4673], ["Ta", 0.7339, 0.7307, 0.8389], ["O", 0.4545, 0.682, 0.601], ["Al", 0.6109, 0.392, 0.7651], ["O", 0.5091, 0.3711, 0.7231], ["O", 0.2586, 0.0632, 0.9101], ["O", 0.5341, 0.2181, 0.9548], ["O", 0.7724, 0.4794, 0.5068], ["O", 0.7083, 0.1293, 0.6325], ["O", 0.8636, 0.6717, 0.708], ["O", 0.7725, 0.2165, 0.7109], ["Ta", 0.1231, 0.6135, 0.4929], ["O", 0.8738, 0.8761, 0.9848], ["Ta", 0.6109, 0.705, 0.6242], ["O", 0.7031, 0.2696, 0.7858], ["O", 0.1916, 0.1274, 0.6599]]}, "structure_after_r2scan": {"lattice_angstrom": [[10.88, 0.0, 0.0], [0.0, 10.88, 0.0], [0.0, 0.0, 32.731]], "sites_fractional": [["Si", 0.9664, 0.9689, 0.4101], ["Si", 0.2673, 0.2703, 0.417], ["Si", 0.9539, 0.4483, 0.4191], ["Si", 0.2461, 0.7429, 0.4125], ["Si", 0.541, 0.0489, 0.42], ["Si", 0.7474, 0.2461, 0.4055], ["Si", 0.4811, 0.4669, 0.4148], ["Si", 0.7668, 0.7612, 0.4196], ["Si", 0.1171, 0.3702, 0.3771], ["Si", 0.3799, 0.1273, 0.377], ["Si", 0.1221, 0.8704, 0.3728], ["Si", 0.3787, 0.6195, 0.3749], ["Si", 0.6172, 0.3725, 0.3692], ["Si", 0.8729, 0.1162, 0.3688], ["Si", 0.6246, 0.879, 0.38], ["Si", 0.8692, 0.6144, 0.3784], ["Si", 0.0016, 0.2474, 0.3318], ["Si", 0.2516, 0.0011, 0.334], ["Si", 0.995, 0.7413, 0.3334], ["Si", 0.2456, 0.4984, 0.3338], ["Si", 0.4945, 0.2454, 0.3304], ["Si", 0.7424, 0.9919, 0.3314], ["Si", 0.5017, 0.7523, 0.3347], ["Si", 0.7478, 0.5007, 0.3321], ["Si", 0.125, 0.125, 0.2908], ["Si", 0.375, 0.375, 0.2908], ["Si", 0.125, 0.625, 0.2908], ["Si", 0.375, 0.875, 0.2908], ["Si", 0.625, 0.125, 0.2908], ["Si", 0.875, 0.375, 0.2908], ["Si", 0.625, 0.625, 0.2908], ["Si", 0.875, 0.875, 0.2908], ["Si", 0.0, 0.0, 0.2493], ["Si", 0.25, 0.25, 0.2493], ["Si", 0.0, 0.5, 0.2493], ["Si", 0.25, 0.75, 0.2493], ["Si", 0.5, 0.0, 0.2493], ["Si", 0.75, 0.25, 0.2493], ["Si", 0.5, 0.5, 0.2493], ["Si", 0.75, 0.75, 0.2493], ["Si", 0.125, 0.375, 0.2077], ["Si", 0.375, 0.125, 0.2077], ["Si", 0.125, 0.875, 0.2077], ["Si", 0.375, 0.625, 0.2077], ["Si", 0.625, 0.375, 0.2077], ["Si", 0.875, 0.125, 0.2077], ["Si", 0.625, 0.875, 0.2077], ["Si", 0.875, 0.625, 0.2077], ["Si", 0.0, 0.25, 0.1662], ["Si", 0.25, 0.0, 0.1662], ["Si", 0.0, 0.75, 0.1662], ["Si", 0.25, 0.5, 0.1662], ["Si", 0.5, 0.25, 0.1662], ["Si", 0.75, 0.0, 0.1662], ["Si", 0.5, 0.75, 0.1662], ["Si", 0.75, 0.5, 0.1662], ["Si", 0.125, 0.125, 0.1246], ["Si", 0.375, 0.375, 0.1246], ["Si", 0.125, 0.625, 0.1246], ["Si", 0.375, 0.875, 0.1246], ["Si", 0.625, 0.125, 0.1246], ["Si", 0.875, 0.375, 0.1246], ["Si", 0.625, 0.625, 0.1246], ["Si", 0.875, 0.875, 0.1246], ["Si", 0.0016, 0.9972, 0.0848], ["Si", 0.2482, 0.2556, 0.0848], ["Si", 0.999, 0.5019, 0.0816], ["Si", 0.252, 0.7482, 0.0814], ["Si", 0.5007, 0.0011, 0.0826], ["Si", 0.7485, 0.2524, 0.0816], ["Si", 0.5009, 0.5017, 0.0815], ["Si", 0.7497, 0.7505, 0.0836], ["Si", 0.124, 0.3738, 0.0407], ["Si", 0.3825, 0.1411, 0.0446], ["Si", 0.1252, 0.8761, 0.0415], ["Si", 0.379, 0.6285, 0.0373], ["Si", 0.6289, 0.3824, 0.0378], ["Si", 0.8793, 0.1219, 0.044], ["Si", 0.6253, 0.8733, 0.0412], ["Si", 0.8754, 0.6319, 0.0403], ["Si", 0.0209, 0.2215, 0.0018], ["Si", 0.2333, 0.0352, 0.0098], ["Si", 0.9806, 0.7759, 0.9986], ["Si", 0.2732, 0.4738, 0.0007], ["Si", 0.4833, 0.2764, 0.9974], ["Si", 0.7771, 0.9765, 0.0042], ["Si", 0.5259, 0.7382, 0.9951], ["Si", 0.7329, 0.5338, 0.9974], ["O", 0.9311, 0.5516, 0.781], ["O", 0.8771, 0.3855, 0.5828], ["O", 0.0218, 0.0171, 0.538], ["O", 0.7433, 0.6191, 0.5953], ["O", 0.8178, 0.4122, 0.8371], ["O", 0.4059, 0.8401, 0.5248], ["Ta", 0.395, 0.6843, 0.5434], ["O", 0.8055, 0.4849, 0.958], ["O", 0.3445, 0.442, 0.8549], ["O", 0.3283, 0.9792, 0.9755], ["Al", 0.617, 0.4826, 0.6843], ["O", 0.4187, 0.8685, 0.7437], ["O", 0.2303, 0.1668, 0.7362], ["O", 0.0867, 0.7721, 0.5041], ["Ta", 0.3532, 0.8475, 0.8002], ["O", 0.2857, 0.584, 0.5078], ["Ta", 0.2349, 0.7712, 0.7099], ["O", 0.4694, 0.1442, 0.7372], ["Ta", 0.1935, 0.0603, 0.8566], ["O", 0.723, 0.7011, 0.4622], ["O", 0.7053, 0.0477, 0.9671], ["O", 0.1164, 0.4447, 0.8088], ["Al", 0.6116, 0.0149, 0.6361], ["O", 0.0109, 0.0469, 0.4513], ["O", 0.1041, 0.6104, 0.8734], ["Al", 0.1208, 0.6642, 0.6095], ["O", 0.1282, 0.7397, 0.6608], ["Ta", 0.1726, 0.6569, 0.9228], ["O", 0.5939, 0.9792, 0.6882], ["O", 0.2279, 0.5338, 0.6221], ["O", 0.5442, 0.6218, 0.5249], ["O", 0.7069, 0.4952, 0.7322], ["Al", 0.8463, 0.513, 0.6148], ["O", 0.2254, 0.965, 0.5882], ["O", 0.8024, 0.8922, 0.8378], ["O", 0.5962, 0.1908, 0.8558], ["O", 0.5625, 0.5012, 0.4534], ["O", 0.8926, 0.1166, 0.812], ["O", 0.9978, 0.2607, 0.5129], ["O", 0.7939, 0.0637, 0.8938], ["O", 0.0367, 0.5367, 0.5399], ["Ta", 0.8163, 0.2541, 0.6508], ["Ta", 0.9747, 0.5042, 0.846], ["O", 0.278, 0.3461, 0.6893], ["O", 0.6202, 0.6453, 0.6723], ["Ta", 0.657, 0.1306, 0.9197], ["O", 0.3694, 0.3741, 0.4301], ["O", 0.3594, 0.6284, 0.9048], ["Al", 0.6548, 0.5771, 0.4876], ["O", 0.4627, 0.0643, 0.6225], ["Al", 0.378, 0.278, 0.7291], ["O", 0.0428, 0.9867, 0.8659], ["O", 0.5063, 0.9728, 0.8039], ["O", 0.7218, 0.6989, 0.7833], ["O", 0.0052, 0.1284, 0.736], ["Ta", 0.461, 0.5806, 0.8648], ["Ta", 0.6636, 0.3556, 0.8534], ["O", 0.3752, 0.3747, 0.9842], ["O", 0.6519, 0.1516, 0.4301], ["O", 0.5695, 0.4433, 0.8109], ["O", 0.9836, 0.5758, 0.634], ["O", 0.7193, 0.0186, 0.7578], ["Ta", 0.5452, 0.9968, 0.7415], ["Ta", 0.8245, 0.1502, 0.762], ["Al", 0.8886, 0.0174, 0.855], ["Al", 0.8101, 0.611, 0.7487], ["Al", 0.3604, 0.9303, 0.4821], ["O", 0.0166, 0.7899, 0.5886], ["O", 0.7535, 0.4217, 0.6524], ["Al", 0.07, 0.5039, 0.7588], ["O", 0.2287, 0.0046, 0.5029], ["O", 0.2017, 0.2183, 0.4595], ["O", 0.315, 0.8231, 0.4466], ["O", 0.211, 0.9858, 0.7981], ["O", 0.1159, 0.6157, 0.7225], ["Al", 0.4801, 0.071, 0.8474], ["O", 0.2065, 0.5264, 0.9587], ["O", 0.9745, 0.4147, 0.8932], ["O", 0.479, 0.8091, 0.9526], ["O", 0.3285, 0.3552, 0.7731], ["O", 0.1303, 0.1241, 0.9886], ["Al", 0.8711, 0.3651, 0.9318], ["Ta", 0.3723, 0.9248, 0.9245], ["Ta", 0.3381, 0.4949, 0.6618], ["O", 0.7412, 0.2928, 0.9072], ["O", 0.345, 0.9308, 0.8561], ["O", 0.8724, 0.6439, 0.8578], ["Ta", 0.2658, 0.3272, 0.8238], ["O", 0.9877, 0.2367, 0.6543], ["O", 0.2359, 0.8182, 0.9188], ["O", 0.1325, 0.2193, 0.8422], ["O", 0.4108, 0.6997, 0.8222], ["O", 0.8476, 0.3408, 0.4296], ["O", 0.1526, 0.6411, 0.4351], ["Ta", 0.1129, 0.2398, 0.6975], ["O", 0.1409, 0.913, 0.7205], ["O", 0.8738, 0.8661, 0.4292], ["O", 0.6503, 0.8724, 0.6159], ["O", 0.4798, 0.0167, 0.4635], ["O", 0.5783, 0.4642, 0.8878], ["O", 0.3264, 0.8761, 0.6688], ["O", 0.6024, 0.6993, 0.8671], ["O", 0.6279, 0.6341, 0.9819], ["Ta", 0.1104, 0.8752, 0.5528], ["O", 0.4957, 0.4578, 0.6454], ["Ta", 0.0953, 0.1179, 0.4929], ["O", 0.056, 0.378, 0.7248], ["Al", 0.1415, 0.0384, 0.7525], ["O", 0.2283, 0.7222, 0.5716], ["O", 0.9505, 0.2634, 0.9612], ["Ta", 0.3061, 0.0101, 0.635], ["O", 0.3511, 0.63, 0.6954], ["O", 0.2394, 0.7532, 0.7699], ["O", 0.3563, 0.1747, 0.8357], ["O", 0.0417, 0.716, 0.9565], ["O", 0.52, 0.0192, 0.8991], ["Al", 0.0061, 0.6502, 0.6823], ["Ta", 0.9213, 0.4134, 0.5262], ["O", 0.0014, 0.4836, 0.4673], ["Ta", 0.7436, 0.7363, 0.8374], ["O", 0.459, 0.6826, 0.5994], ["Al", 0.6183, 0.3961, 0.7622], ["O", 0.5162, 0.3774, 0.72], ["O", 0.2634, 0.0704, 0.9079], ["O", 0.5396, 0.2209, 0.9548], ["O", 0.7744, 0.4787, 0.5082], ["O", 0.7216, 0.1328, 0.6274], ["O", 0.8722, 0.677, 0.7063], ["O", 0.7903, 0.2175, 0.7039], ["Ta", 0.1241, 0.6106, 0.4911], ["O", 0.8764, 0.8779, 0.9844], ["Ta", 0.6182, 0.7064, 0.6202], ["O", 0.7128, 0.2713, 0.779], ["O", 0.2089, 0.1325, 0.6578]]}, "definitions": "The barrier for holes is the channel's valence edge less the insulator's, and that for electrons is the insulator's conduction edge less the channel's. By our own rule, the glass's valence edge passes over one filled level for every 20 anions, which in oxides usually puts it 0.2 to 0.7 eV under the highest, and with nitrogen can put it further. Its conduction edge passes over up to as many empty levels that are spread over fewer than ten atoms.", "run_times": ["r²SCAN and HSE06 on the channel's crystal in our DFT code (8 atoms): 26 s on 16 vCPUs (Intel Xeon).", "melt, quench and vibrations of the glass with PET-MAD, 6 runs (105 atoms): 1,544 to 1,998 s each on 4 vCPUs (AMD EPYC, Intel Xeon).", "r²SCAN relaxation of the glass in our DFT code, 6 runs (105 atoms): 143 to 488 s each on 16 vCPUs (AMD EPYC).", "levels of the glass in our DFT code, once with HSE06 and twice with dielectric-dependent PBE0, 6 runs (105 atoms): 181 to 343 s each on 16 vCPUs (AMD EPYC).", "melt and quench of the insulator on the channel with PET-MAD, 10 runs (222 atoms): 1,376 to 5,538 s each on 16 vCPUs (AMD EPYC).", "r²SCAN relaxation of the stack in our DFT code, 10 runs (222 atoms): 93 to 482 s each on 16 vCPUs (AMD EPYC, Intel Xeon)."]}